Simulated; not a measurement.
{"formula": "Ti2FeNiBi2", "space_group": "I-42d", "property": "band gap", "method": {"name": "HSE06, without phonons or spin–orbit coupling", "program": "dft", "known_error": "In our tests HSE06 closed several narrow gaps, of up to 0.3 eV, and an optical one of 0.75 eV. A zero can also be false where the real crystal has a lower symmetry."}, "notes": ["The run keeps the crystal's symmetry, so it could miss a gap that needs orbitals or charges to order.", "The remaining notes are on the crystal's structure and ground state.", "r²SCAN puts the magnetic metals Cr, Fe and Co too low in energy beside many of their compounds, so one that has been made can seem unstable, most of all where that element is among its competing phases.", "r²SCAN can choose the wrong magnetic order, or give one to a crystal that really has none."], "caution": "Some of these results are doubtful; see the notes after them.", "values": {"band_gap_eV": 0.0}, "structure": {"cell": {"a": 6.053, "c": 12.083}, "sites": [["Ti", "8d", 0.2384, 0.25, 0.125], ["Fe", "4a", 0, 0, 0], ["Ni", "4b", 0, 0, 0.5], ["Bi", "8d", 0.7458, 0.25, 0.125]], "relaxed_in": "r²SCAN", "starting_structure": "a calculated one from the Open Quantum Materials Database"}, "ground_state": {"method": "r²SCAN", "program": "dft", "energy_above_hull_meV_per_atom": 46, "band_gap_eV": 0.22, "band_gap_with_spin_orbit_eV": 0.21, "magnetic_order": "ferrimagnetic"}, "notes_on_the_results": {"notes": ["The valence and conduction bands overlap, by at least 0.45 eV.", "Neither spin has a gap at the Fermi level in HSE06.", "The moments change markedly in HSE06: one on Fe is 2.50 μB, against 1.53 μB in r²SCAN."]}, "run_times": {"this_property": ["HSE06 single point with band energies (12 atoms, 32 k-points, bands at 5 k-points, spin-polarised): 1.7 min on 16 vCPUs (AMD EPYC).", "HSE06 single point (12 atoms, 32 k-points, spin-polarised): 43 s on 16 vCPUs (AMD EPYC).", "Together these used 39 vCPU-minutes."]}}